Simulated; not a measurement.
{"formula": "Cr1.25V3.75Si3", "space_group": "I4/mcm", "property": "random alloy", "of": {"alloy": "(Cr1-xVx)5Si3", "x": 0.75}, "method": {"name": "r²SCAN on a special quasirandom cell of 64 atoms, at 0 K and without the entropy of mixing", "program": "The DFT code, and icet 4.0 for the arrangement", "known_error": "We have no test on such alloys, and in our tests on eight alloys of two metals, the mixing energy missed the measured or fitted one by 17 meV per atom on average, and by 48 in Cu–Au."}, "notes": ["In our tests on metals, r²SCAN made strong magnets' moments 14% too large on average, and gave moments to many that have no magnetic order, which can also shift a mixing energy.", "Cr is spread evenly over 2 kinds of site, though real atoms may prefer one.", "The formation energy is relative to bcc V, antiferromagnetic bcc Cr and diamond Si.", "r²SCAN puts the magnetic metals Cr, Fe and Co too low in energy beside many of their compounds, so one that has been made can seem unstable, most of all where that element is among its competing phases. In our tests, the formation energies of CoSb, Co₂P, Zr₂Co, HfCo₂, FeGe, FeSi and Cr₃Si lay about 0.1 to 0.2 eV per atom above measured ones, but those of Pt's alloys with Cr or Fe (CrPt₃, FePt, FePt₃ and Fe₃Pt) lay about as far below."], "structure": {"cell": {"a": 9.325, "c": 4.687}, "sites": [[{"Cr": 0.25, "V": 0.75}, "4b", 0, 0.5, 0.25], [{"Cr": 0.25, "V": 0.75}, "16k", 0.0756, 0.2253, 0], ["Si", "4a", 0, 0, 0.25], ["Si", "8h", 0.1655, 0.6655, 0]], "relaxed_in": "r²SCAN", "starting_structure": "one between the relaxed Cr5Si3 and V5Si3, both begun in the structure of Cr5Si3, which is a measured one from the Crystallography Open Database"}, "values": {"mixing_energy_meV_per_atom": 0.1, "interaction_parameter_eV_per_shared_site": 0.001, "formation_energy_eV_per_atom": -0.514, "net_spin_moment_μB_per_atom": null, "mean_sizes_of_spin_moments_in_atomic_spheres_μB": {"V": 0.44, "Cr": 1.75}, "density_g_per_cm3": 5.55, "volume_Å3_per_atom": 12.74, "volume_above_vegards_law_percent": 0.5}, "ground_state": {"method": "r²SCAN", "program": "dft", "energy_above_hull_meV_per_atom": 18}, "notes_on_the_results": {"notes": ["Among measured and predicted phases the hull is of V4CrSi3 (I4/mcm) and Cr5Si3 (P6_3/mcm), and lies 18 meV per atom below the end members in this structure, from which the mixing energy is taken.", "The mixing energy takes the end members on the cell's own k-points, and would be 0.2 meV per atom with them on their usual meshes. In our tests on small cells of metals, the k-points left errors of up to 4 meV per atom in the mixing energy.", "The cell's spins were started in the antiferromagnetic order that was found for Cr5Si3. No other start was tried, so a lower state may exist, and a real alloy's spins may be disordered. The mixing energy is taken from each end member's own lowest state, which for V5Si3 has no moments.", "The structure is the supercell's average, in Cr5Si3's symmetry, and the atoms lie up to 0.06 Å from its sites. A learned potential took the relaxation's first steps, and DFT finished it.", "The Cr₅Si₃ on the hull lies 29 meV per atom below a measured form, which is in space group I4/mcm (COD 1527284).", "The cell's net moment of 0.01 μB per atom doesn't count as a value, since it may depend on this one arrangement, and on how its spins were started."]}, "run_times": {"this_property": ["r²SCAN single point, 3 runs (16 atoms): from 9 s (320 k-points, light settings) to 18 s (45 k-points, spin-polarised) on 4 vCPUs, summing to 43 s.", "r²SCAN single point, 40 runs (spin-polarised): from 7 s (16 atoms, 256 k-points, light settings) to 82 s (16 atoms, 320 k-points, light settings) on 16 vCPUs, summing to 17 min.", "r²SCAN relaxation (16 atoms, 192 k-points, spin-polarised, 8 steps): 2.6 min on 4 vCPUs (Intel Xeon Platinum 8259CL).", "r²SCAN relaxation, 10 runs (16 atoms, spin-polarised): from 21 s (180 k-points, 8 steps) to 1.7 min (192 k-points, 7 steps) on 16 vCPUs (AMD EPYC), summing to 6.8 min.", "r²SCAN single point, 43 runs (16 atoms, 320 k-points, spin-polarised, light settings): 20 s to 17 min each on 16 vCPUs, summing to 3.7 h.", "r²SCAN single point, 11 runs (16 atoms, 320 k-points, spin-polarised, light settings): 4.5 to 13 min each on 32 vCPUs, summing to 69 min.", "r²SCAN single point, with its SCF unconverged, 11 runs (16 atoms, 320 k-points, spin-polarised, light settings): 6.9 to 12 min each on 16 vCPUs (AMD EPYC), summing to 1.7 h.", "r²SCAN single point with band energies (16 atoms, 540 k-points, bands at 314 k-points, spin-polarised): 54 s on 16 vCPUs (AMD EPYC).", "The learned potential PET-OMat, first guess at the structure, which DFT may not use (16 atoms): 7 s on 4 vCPUs (AMD EPYC).", "r²SCAN single point, 2 runs (16 atoms): 10 s (320 k-points, light settings) and 11 s (45 k-points, spin-polarised) on 4 vCPUs (AMD EPYC).", "r²SCAN single point, 17 runs: from 8 s (16 atoms, 320 k-points, spin-polarised, light settings) to 10 min (64 atoms, 120 k-points, spin-polarised) on 16 vCPUs (AMD EPYC), summing to 16 min.", "r²SCAN relaxation, 2 runs: 10 s (16 atoms, 180 k-points, 6 steps) and 8.5 min (64 atoms, 48 k-points, spin-polarised, 5 steps) on 16 vCPUs (AMD EPYC).", "r²SCAN single point with band energies (16 atoms, 320 k-points, bands at 129 k-points): 11 s on 16 vCPUs (AMD EPYC).", "The learned potential PET-OMat, relaxations of the shaken end members, with the choice of their supercell (64 atoms): 23 s on 4 vCPUs (AMD EPYC).", "icet and the learned potential PET-OMat, search for a special quasirandom structure, and its relaxation to start DFT from (64 atoms): 29 s on 4 vCPUs (AMD EPYC).", "Together these used 136 vCPU-hours.", "Its runs, timed or not, include those on its pure end members."]}}